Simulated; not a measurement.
{"formula": "AgMgCr2O8", "space_group": "C2/m", "property": "a calculation that gave no result", "of": {"calculation": "magnetocrystalline anisotropy", "settings": {"functional": "r2SCAN", "self-consistent": false}}, "method": {"name": "magnetocrystalline anisotropy, for the crystal as relaxed in r²SCAN", "program": "dft"}, "notes": ["The remaining notes are on the crystal's structure and ground state.", "r²SCAN can choose the wrong magnetic order, or give one to a crystal that really has none."], "caution": "The crystal's structure or ground state is in some doubt; see the notes after the results.", "structure": {"cell": {"a": 8.795, "b": 5.545, "c": 6.385, "beta": 92.53}, "sites": [["Ag", "2a", 0, 0, 0], ["Mg", "2c", 0, 0, 0.5], ["Cr", "4i", 0.3612, 0, 0.7549], ["O", "4i", 0.2327, 0, 0.5672], ["O", "4i", 0.2823, 0, 0.9737], ["O", "8j", 0.03, 0.2486, 0.2605]], "relaxed_in": "r²SCAN", "starting_structure": "a calculated one from the Alexandria database"}, "ground_state": {"method": "r²SCAN", "program": "dft", "energy_above_hull_meV_per_atom": 24, "magnetic_order": "antiferromagnetic"}, "notes_on_the_results": {"notes": ["The anisotropy is not settled, since second variation couldn't be solved, and self-consistent runs alone aren't made for an order of so low a symmetry. The finest k-mesh has 45 points, with a smearing of 0.05 eV.", "The remaining notes are on the crystal's structure and ground state.", "The crystal's relaxation began in space group P-3m1 with 12 atoms in the primitive cell, and didn't keep that symmetry.", "Without a U, the gap in r²SCAN of a compound with moments on an open d shell can be several times too narrow."]}, "run_times": {"this_calculation": ["r²SCAN single point with force-theorem magnetic anisotropy, stopped by an error (24 atoms, 45 k-points, spin-polarised): 35 s on 16 vCPUs (AMD EPYC).", "r²SCAN single point (24 atoms, 45 k-points, spin-polarised): 15 s on 16 vCPUs (AMD EPYC).", "pymatgen, Ewald sums of magnetic dipoles: 1 s on 4 vCPUs (AMD EPYC).", "Together these used 13 vCPU-minutes."]}}